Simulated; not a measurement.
{"material": "amorphous SiO₂/largely crystalline HfO₂ with an oxide layer of 50% Ga and 50% Sn", "family": "dipole layers between amorphous silica and largely crystalline hafnia", "design": {"dopant": "Sn", "codopant": "Ga", "share": 50}, "added_cations_1e14_per_cm2": {"Ga": 3.63, "Sn": 3.63}, "method": "Learned potentials made this structure. NEP89 quenched the two films, and PET-MAD relaxed them, and then, with every mass set to 25 u, melted the middle of the stack at 5000 K, held it at 3200 K for 4.5 ps, cooled it to 1400 K in 9 ps and then to 100 K, and relaxed it. r²SCAN at 500 eV (PAW, Γ point, dipole correction) then relaxed it for up to 12 steps, towards 0.12 eV/Å. Atoms tagged 0 stayed where the potentials put them, and those tagged 2 moved as one body. The undoped stacks' and crystalline oxides' values were calculated beforehand in the DFT code, with the same PAW files. A threshold shift is the vacuum step of a blank, which is the same stack with a layer of HfO₂, less this stack's.", "check_against_measurements": "This method missed its check: for six elements, differences between mean shifts were 0.32 V off, where 0.25 was allowed and predicting no change gives 0.44. That supports a large change's direction, and not its size. The other quantities are unchecked. No measured shift was compared for Ga. No measured shift was compared for Sn.", "limits": "There is no silicon channel, gate metal or fixed charge, and the layer was put at the interface by hand. The potentials have no explicit long-range electrostatics. PET-MAD's energies favour large dipoles more than r²SCAN's do, so it probably exaggerates differences between layers. The slab's free faces can set its gap. The melt's height is fixed by an assumed volume for each oxide, which the added thickness mostly repeats.", "note": "This is one small glass. Its step scatters from glass to glass by 0.6 to 1.2 V, depending on the layer, so only the mean of many is a prediction. A state's shares are as the DFT code divides it among the atoms, and another division would give other shares.", "zero_of_the_shifts": "The blank only adds HfO₂ to HfO₂, which should shift nothing, yet its vacuum step lies 0.26 ± 0.05 V from that of the stack with no layer, for an unknown cause. So the zero of these shifts is unsure by about that much, and those from the blank were mostly more negative than the measured ones.", "threshold_shift_of_all_cells_V": {"mean": 0.035, "standard_error": 0.071, "cells": 122, "mean_from_the_stack_with_no_layer": 0.296}, "r2SCAN": {"vacuum_step_hafnia_less_silica_eV": 0.139, "slab_gap_eV": 2.228, "highest_filled_state_shares": {"Si": 0.0, "O": 0.95, "Hf": 0.05, "Sn": 0.0, "Ga": 0.0}, "lowest_empty_state_shares": {"Si": 0.06, "O": 0.59, "Hf": 0.02, "Sn": 0.3, "Ga": 0.04}, "threshold_shift_V": -1.98, "largest_force_left_eV_per_angstrom": 0.084, "dopants": {"Ga": {"effective_coordination_number": 4.22, "oxygen_bond_angstrom": 1.888, "share_of_its_oxygens_on_Si": 0.31, "share_of_its_oxygens_on_Hf": 0.56}, "Sn": {"effective_coordination_number": 5.4, "oxygen_bond_angstrom": 2.052, "share_of_its_oxygens_on_Si": 0.47, "share_of_its_oxygens_on_Hf": 0.47}}, "Si_O_Si_bridges": 40, "oxygens_on_one_Si": 16, "O_O_bonds": 0}, "structure_from_the_learned_potentials": {"cell_angstrom": [10.5, 10.5, 29.0], "elements": "Si O O O O Si Si O O O Si O Si O O Si Si O Si Si O O O O O O O Si O O Si O O O O O O O Si O Si Si O O Si O Si O O O O Si O O O O Si O O O Si O O Si O O Si O O Si Si Si O O O O Hf O O Hf Hf O O O O O Hf O O O O O Hf O O O Hf O O O O O O Hf O O Hf Hf Hf O O O O O Hf O O Hf Hf Hf O O Hf O O Hf O O O O Hf Hf O O Hf O Hf O Hf Hf O Hf Hf O O O O Sn O Ga O Sn O O Sn Ga O Ga O Ga O Sn O O O O", "tags": "1111101001001000110101010100110100111100100110101001001000011110010110111121112112111211121211222122111121221212211111122222212121221122221222221111111111111111111111", "positions_angstrom": [[9.34, 1.01, 12.124], [7.773, 6.918, 13.161], [1.345, 7.68, 11.741], [10.042, 9.951, 11.864], [9.899, 3.408, 10.097], [1.683, 9.349, 5.923], [9.165, 6.821, 9.623], [3.358, 4.165, 8.519], [4.925, 0.256, 5.681], [6.263, 5.888, 11.324], [9.61, 0.079, 6.108], [5.833, 0.377, 8.148], [4.38, 1.971, 11.316], [0.012, 7.313, 8.8], [5.95, 8.423, 5.352], [5.747, 9.278, 8.418], [8.451, 2.706, 9.907], [3.124, 2.123, 12.262], [7.364, 8.308, 6.196], [5.06, 9.342, 11.417], [2.105, 6.207, 7.767], [0.373, 4.521, 12.539], [8.967, 1.576, 5.93], [2.096, 5.86, 15.082], [4.511, 8.769, 7.472], [5.523, 8.916, 9.938], [7.072, 8.589, 7.779], [4.584, 9.181, 5.878], [0.296, 1.705, 11.751], [1.942, 10.357, 12.637], [1.116, 0.447, 8.228], [6.317, 8.606, 12.27], [8.209, 4.13, 6.62], [3.106, 8.949, 5.2], [7.787, 4.193, 12.711], [5.694, 2.714, 19.035], [7.326, 3.825, 10.142], [5.026, 0.442, 11.594], [8.014, 2.541, 6.852], [8.266, 6.064, 8.52], [7.113, 7.227, 11.69], [0.682, 6.831, 7.395], [0.907, 7.991, 6.317], [8.126, 7.732, 10.515], [8.847, 3.758, 16.619], [1.533, 2.036, 8.213], [5.412, 0.678, 15.742], [8.243, 2.182, 8.424], [1.519, 4.869, 10.088], [2.145, 10.183, 7.235], [6.48, 2.259, 6.444], [1.014, 0.282, 11.392], [10.131, 0.107, 7.665], [10.202, 5.732, 6.739], [3.819, 8.436, 11.843], [7.892, 6.78, 6.026], [8.597, 5.654, 6.97], [3.987, 2.076, 7.253], [8.492, 9.428, 5.788], [9.649, 5.852, 10.847], [6.647, 4.277, 11.537], [3.332, 6.631, 10.034], [8.316, 1.448, 10.944], [5.31, 1.259, 6.885], [0.48, 10.253, 5.229], [3.775, 1.98, 9.804], [3.064, 2.584, 8.452], [1.299, 0.015, 9.819], [3.122, 5.867, 12.539], [2.675, 5.5, 9.086], [2.868, 7.126, 11.551], [0.175, 4.575, 10.878], [8.351, 9.032, 14.834], [8.966, 9.891, 17.483], [1.937, 9.262, 21.986], [3.679, 0.339, 20.161], [5.144, 8.603, 17.215], [5.513, 9.138, 19.034], [8.935, 9.262, 21.985], [0.47, 5.965, 16.394], [0.89, 3.935, 18.8], [3.687, 8.936, 23.799], [9.534, 4.349, 17.998], [9.096, 6.636, 17.37], [7.726, 7.912, 19.684], [1.932, 1.289, 21.785], [2.885, 2.911, 16.421], [0.064, 5.188, 20.19], [1.523, 6.009, 18.151], [5.436, 4.01, 21.985], [0.377, 2.373, 19.752], [8.937, 4.014, 21.988], [5.669, 7.313, 19.883], [5.379, 6.518, 18.117], [3.686, 1.243, 23.739], [0.185, 6.495, 23.749], [3.688, 10.375, 22.268], [5.195, 9.62, 15.17], [7.186, 6.494, 23.744], [1.937, 4.014, 21.983], [10.33, 7.874, 19.535], [7.303, 0.124, 20.116], [3.232, 8.073, 16.835], [5.498, 0.812, 19.463], [0.189, 3.684, 23.798], [7.048, 5.412, 19.906], [5.436, 7.79, 23.375], [0.185, 10.377, 22.269], [8.863, 0.562, 15.462], [7.185, 3.684, 23.8], [9.339, 2.262, 16.359], [0.185, 8.938, 23.798], [8.934, 1.29, 21.788], [0.136, 9.994, 14.871], [5.88, 4.433, 18.068], [9.442, 4.723, 15.354], [10.297, 6.929, 14.174], [8.963, 9.538, 19.502], [8.986, 6.251, 19.434], [8.935, 7.79, 23.375], [8.937, 6.541, 21.791], [3.687, 6.494, 23.747], [5.435, 2.538, 23.374], [5.434, 1.289, 21.788], [0.186, 1.244, 23.741], [1.774, 0.966, 19.618], [7.184, 8.935, 23.799], [4.328, 4.117, 16.922], [5.434, 6.537, 21.791], [2.286, 3.206, 14.418], [8.936, 2.539, 23.374], [1.935, 7.791, 23.378], [6.961, 1.003, 15.652], [0.551, 7.998, 16.683], [0.186, 5.129, 22.275], [5.437, 9.26, 21.982], [3.687, 5.128, 22.273], [7.187, 1.243, 23.745], [1.839, 7.811, 18.932], [7.187, 5.126, 22.273], [1.935, 6.541, 21.794], [1.936, 2.539, 23.37], [7.187, 10.377, 22.271], [3.686, 3.685, 23.798], [7.278, 4.04, 16.765], [1.225, 3.987, 16.744], [2.368, 8.619, 14.484], [9.169, 5.42, 13.474], [0.157, 10.344, 20.198], [8.806, 8.26, 16.591], [5.42, 3.205, 11.675], [6.57, 8.2, 14.501], [3.56, 7.524, 19.834], [2.505, 2.43, 18.369], [1.695, 9.588, 16.207], [2.789, 1.424, 13.909], [8.782, 1.212, 13.567], [2.1, 4.758, 13.543], [4.448, 1.732, 14.996], [3.359, 7.186, 15.086], [1.839, 9.85, 18.223], [0.67, 8.663, 13.387], [5.076, 6.93, 14.649], [6.887, 7.971, 16.516], [2.216, 0.941, 15.689], [5.033, 0.347, 17.326]]}, "structure_after_r2SCAN": {"cell_angstrom": [10.5, 10.5, 29.0], "elements": "Si O O O O Si Si O O O Si O Si O O Si Si O Si Si O O O O O O O Si O O Si O O O O O O O Si O Si Si O O Si O Si O O O O Si O O O O Si O O O Si O O Si O O Si O O Si Si Si O O O O Hf O O Hf Hf O O O O O Hf O O O O O Hf O O O Hf O O O O O O Hf O O Hf Hf Hf O O O O O Hf O O Hf Hf Hf O O Hf O O Hf O O O O Hf Hf O O Hf O Hf O Hf Hf O Hf Hf O O O O Sn O Ga O Sn O O Sn Ga O Ga O Ga O Sn O O O O", "tags": "1111101001001000110101010100110100111100100110101001001000011110010110111121112112111211121211222122111121221212211111122222212121221122221222221111111111111111111111", "positions_angstrom": [[9.306, 0.939, 12.08], [7.726, 6.819, 13.104], [1.318, 7.667, 11.638], [10.037, 9.897, 11.798], [9.875, 3.39, 10.068], [1.683, 9.349, 5.923], [9.166, 6.818, 9.624], [3.358, 4.165, 8.519], [4.925, 0.256, 5.681], [6.233, 5.855, 11.253], [9.61, 0.079, 6.108], [5.833, 0.377, 8.148], [4.356, 1.935, 11.297], [0.012, 7.313, 8.8], [5.95, 8.423, 5.352], [5.747, 9.278, 8.418], [8.427, 2.689, 9.909], [3.07, 2.098, 12.194], [7.364, 8.308, 6.196], [5.037, 9.307, 11.409], [2.105, 6.207, 7.767], [0.355, 4.44, 12.479], [8.967, 1.576, 5.93], [2.035, 5.716, 15.032], [4.511, 8.769, 7.472], [5.504, 8.895, 9.924], [7.072, 8.589, 7.779], [4.584, 9.181, 5.878], [0.254, 1.658, 11.721], [1.939, 10.329, 12.602], [1.116, 0.447, 8.228], [6.296, 8.555, 12.233], [8.209, 4.13, 6.62], [3.106, 8.949, 5.2], [7.752, 4.122, 12.647], [5.601, 2.546, 18.864], [7.284, 3.796, 10.1], [5.002, 0.406, 11.576], [8.014, 2.541, 6.852], [8.266, 6.064, 8.52], [7.087, 7.185, 11.648], [0.682, 6.831, 7.395], [0.907, 7.991, 6.317], [8.121, 7.723, 10.504], [8.787, 3.632, 16.477], [1.533, 2.036, 8.213], [5.345, 0.538, 15.612], [8.243, 2.182, 8.424], [1.49, 4.864, 10.04], [2.145, 10.183, 7.235], [6.48, 2.259, 6.444], [1.004, 0.254, 11.373], [10.131, 0.107, 7.665], [10.202, 5.732, 6.739], [3.8, 8.397, 11.828], [7.892, 6.78, 6.026], [8.597, 5.654, 6.97], [3.987, 2.076, 7.253], [8.492, 9.428, 5.788], [9.634, 5.823, 10.829], [6.603, 4.244, 11.495], [3.35, 6.597, 10.043], [8.294, 1.406, 10.899], [5.31, 1.259, 6.885], [0.48, 10.253, 5.229], [3.787, 1.949, 9.771], [3.064, 2.584, 8.452], [1.304, -0.007, 9.798], [3.046, 5.844, 12.548], [2.675, 5.5, 9.086], [2.838, 7.097, 11.544], [0.164, 4.546, 10.845], [8.329, 8.912, 14.699], [8.898, 9.773, 17.364], [1.77, 9.046, 21.814], [3.526, 0.148, 20.003], [5.064, 8.438, 17.078], [5.341, 8.972, 18.901], [8.769, 9.046, 21.813], [0.4, 5.819, 16.345], [0.805, 3.752, 18.702], [3.521, 8.719, 23.627], [9.489, 4.255, 17.824], [9.003, 6.503, 17.23], [7.581, 7.732, 19.51], [1.766, 1.073, 21.613], [2.825, 2.751, 16.368], [-0.084, 4.99, 20.041], [1.429, 5.904, 18.073], [5.27, 3.794, 21.813], [0.17, 2.147, 19.474], [8.77, 3.797, 21.816], [5.527, 7.146, 19.736], [5.273, 6.394, 17.941], [3.519, 1.026, 23.567], [0.019, 6.279, 23.578], [3.521, 10.158, 22.096], [5.136, 9.499, 15.002], [7.02, 6.277, 23.572], [1.771, 3.797, 21.811], [10.171, 7.689, 19.435], [7.144, -0.058, 19.943], [3.156, 7.936, 16.672], [5.345, 0.647, 19.328], [0.022, 3.468, 23.626], [6.896, 5.213, 19.712], [5.269, 7.573, 23.203], [0.019, 10.16, 22.097], [8.807, 0.428, 15.409], [7.018, 3.468, 23.628], [9.299, 2.14, 16.246], [0.019, 8.721, 23.626], [8.767, 1.074, 21.616], [0.108, 9.906, 14.781], [5.826, 4.277, 17.931], [9.404, 4.596, 15.227], [10.267, 6.828, 14.029], [8.802, 9.37, 19.379], [8.854, 6.074, 19.293], [8.769, 7.574, 23.204], [8.771, 6.325, 21.619], [3.521, 6.277, 23.575], [5.269, 2.322, 23.202], [5.267, 1.072, 21.616], [0.019, 1.027, 23.569], [1.621, 0.784, 19.473], [7.018, 8.719, 23.627], [4.264, 3.969, 16.789], [5.267, 6.32, 21.619], [2.192, 3.062, 14.362], [8.77, 2.322, 23.202], [1.769, 7.574, 23.207], [6.902, 0.845, 15.569], [0.426, 7.877, 16.528], [0.02, 4.912, 22.104], [5.271, 9.044, 21.811], [3.521, 4.911, 22.102], [7.02, 1.026, 23.574], [1.695, 7.664, 18.932], [7.02, 4.909, 22.101], [1.768, 6.325, 21.622], [1.77, 2.322, 23.199], [7.021, 10.16, 22.1], [3.52, 3.468, 23.627], [7.217, 3.891, 16.614], [1.183, 3.842, 16.673], [2.298, 8.46, 14.348], [9.135, 5.338, 13.389], [0.03, 10.134, 20.035], [8.811, 8.139, 16.458], [5.385, 3.174, 11.642], [6.529, 8.096, 14.433], [3.439, 7.314, 19.743], [2.452, 2.307, 18.327], [1.672, 9.414, 16.106], [2.74, 1.313, 13.832], [8.716, 1.102, 13.508], [2.062, 4.628, 13.509], [4.41, 1.597, 14.835], [3.308, 7.029, 14.942], [1.743, 9.653, 18.121], [0.589, 8.574, 13.31], [5.05, 6.808, 14.556], [6.859, 7.902, 16.422], [2.213, 0.772, 15.63], [4.924, 0.201, 17.178]]}, "run_times": ["melt and quench of 2 cells with the learned potential PET-MAD, 64 runs (166 atoms): 2,485 to 5,979 s each on 4 vCPUs (AMD EPYC, Intel Xeon).", "r²SCAN relaxation, 128 runs (166 atoms): 150 to 1,558 s each on 16 vCPUs (AMD EPYC, Intel Xeon).", "HSE06 single point, 4 runs (166 atoms): 434 to 637 s each on 16 vCPUs (AMD EPYC)."]}